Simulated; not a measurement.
{"formula": "NbN", "space_group": "Fm-3m", "property": "the elastic constants, and the bulk, shear and Young's moduli", "method": {"name": "small strains, starting from the crystal as relaxed in BLYP", "program": "our DFT code", "run_in": "BLYP", "as_run": ["Our DFT code strained the relaxed crystal, in BLYP."], "in_general": "The cell is strained slightly along each independent direction, its atoms are relaxed, and the elastic constants are read from the stresses, in the ground state's own method and magnetic order. The moduli are Hill's means for a dense polycrystal at 0 K. They say how a perfect crystal gives at first, and nothing of when it yields or breaks. Our DFT code, VASP or ABINIT gives the forces and stresses, and our own scripts fit the constants to them. Outside our DFT code they also relax the atoms, and they correct VASP's stress for its cutoff."}, "notes": ["Our DFT code strained the relaxed crystal, in BLYP."], "caution": "Some of these results are doubtful; see the notes after them.", "structure": {"cell": {"a": 4.479}, "sites": [["Nb", "4a", 0, 0, 0], ["N", "4b", 0.5, 0.5, 0.5]], "relaxed_in": "BLYP", "starting_structure": "a measured one from the Crystallography Open Database"}, "values": {"bulk_modulus_in_GPa": 279, "shear_modulus_in_GPa": 112, "Young's_modulus_in_GPa": 296}, "notes_on_the_results": {"notes": ["Elastic constants in GPa (atoms relaxed under strains of about 2%): C₁₁ = 579, C₁₂ = 130, C₄₄ = 67.2.", "A polycrystal, by Hill's mean: bulk modulus 279 GPa, shear modulus 112 GPa, Young's modulus 296 GPa, Poisson's ratio 0.32. The crystal is so anisotropic that the mean is only a rough guide, since Reuss's and Voigt's bounds put the shear modulus between 93.4 and 130 GPa."]}, "run_times": {"this_calculation": ["Our DFT code, BLYP relaxation in a fixed cell for the elastic constants, 2 runs (2 atoms, 26×26×26 k-mesh, 1 step): 2 to 4 s each on 16 vCPUs (AMD EPYC)."]}}